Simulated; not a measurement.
{"formula": "ZrTi2Co9", "space_group": "R-3m", "property": "relaxed structure and formation energy", "method": {"name": "r²SCAN", "program": "dft", "known_error": "On magnetic metals in our tests, it missed measured formation enthalpies by 0.08 eV per atom and volumes by 2% on average. Its competing phases and elements may have used any of our builds. Put on one zero, their energies agreed within 0.13 meV per atom in nine of ten, but about one magnetic run in fifty ended in another state."}, "notes": ["A learned potential took the relaxation's first steps, and DFT finished it. No distortion of lower symmetry was looked for, except any that an order of spins or orbitals brings, so the crystal may be unstable against one.", "The hull is built from a list of measured and predicted phases of these elements, in the same method. Most of those were relaxed by a learned potential and then loosely by DFT, which in a few left the potential's cell as it was.", "In our tests the cohesive energies of 22 transition metals missed by 0.4 eV per atom on average, and a compound carries its elements' errors in proportion.", "The states at the Fermi level are averaged over about 0.1 eV.", "A label such as Co1 counts that element's sites, in the structure's order.", "The formation energy is relative to ω-Zr (lower in r²SCAN than its usual form), ω-Ti (lower in r²SCAN than its usual form) and ferromagnetic fcc Co (lower in r²SCAN than its usual form).", "r²SCAN puts the magnetic metals Cr, Fe and Co too low in energy beside many of their compounds, so one that has been made can seem unstable, most of all where that element is among its competing phases. In our tests, the formation energies of CoSb, Co₂P, Zr₂Co, HfCo₂, FeGe, FeSi and Cr₃Si lay about 0.1 to 0.2 eV per atom above measured ones, but those of Pt's alloys with Cr or Fe (CrPt₃, FePt, FePt₃ and Fe₃Pt) lay about as far below.", "r²SCAN can give a metal moments that are too large, or that the real one lacks, and can choose the wrong order."], "caution": "Some of these results are doubtful; see the notes after them.", "values": {"formation_energy_eV_per_atom": -0.165, "energy_above_hull_meV_per_atom": 50, "cohesive_energy_eV_per_atom": 4.96, "band_gap_eV": 0.0, "states_at_fermi_level_per_eV_per_atom": 1.04, "unenhanced_sommerfeld_coefficient_mJ_per_K2_per_mol_of_atoms": 2.44, "density_g_per_cm3": 7.89, "volume_Å3_per_atom": 12.58, "magnetic_order": "ferrimagnetic", "kind_of_order_is_decided_in_this_method": true, "net_moment_μB_per_formula_unit": 10.78, "dimensions_of_bonding": 3, "is_polar": false, "nearest_neighbours_Å": {"Co–Co": 2.33, "Ti–Co": 2.71, "Zr–Co": 2.75}, "neighbours": {"Zr": "18 Co (6 at 2.75 and 12 at 3.09 Å) and 2 Ti at 3.28 Å", "Ti": "12 Co (6 at 2.71 and 6 at 2.80 Å), 3 Ti at 2.97 Å and 1 Zr at 3.28 Å", "Co1": "6 Co at 2.34 Å and 6 Ti at 2.80 Å [icosahedron]", "Co2": "9 Co (3 at 2.39, 3 at 2.43 and 3 at 2.75 Å) and 3 Zr at 2.75 Å", "Co3": "7 Co at 2.33 to 2.43 Å, 3 Ti (2 at 2.71 and 1 at 2.80 Å) and 2 Zr at 3.09 Å [icosahedron]"}, "lowest_mixture_of_other_formulas": [{"formula": "Zr6Co23", "space_group": "Fm-3m", "share_of_atoms": 0.403, "formation_energy_eV_per_atom": -0.195, "structure_is_from": "the Materials Project"}, {"formula": "TiCo", "space_group": "Pm-3m", "share_of_atoms": 0.333, "formation_energy_eV_per_atom": -0.408, "structure_is_from": "the Materials Project"}, {"formula": "Co", "share_of_atoms": 0.264}], "energy_above_that_mixture_meV_per_atom": 50}, "structure": {"cell": {"a": 4.754, "c": 23.136}, "sites": [["Zr", "3a", 0, 0, 0], ["Ti", "6c", 0, 0, 0.1419], ["Co", "3b", 0, 0, 0.5], ["Co", "6c", 0, 0, 0.3353], ["Co", "18h", 0.1634, 0.8366, 0.2478]], "relaxed_in": "r²SCAN", "before_relaxation": {"source": "a calculated one from the Alexandria database", "space_group": "R-3m", "cell": {"a": 4.74, "c": 23.304}, "sites": [["Zr", "3a", 0, 0, 0], ["Ti", "6c", 0, 0, 0.1403], ["Co", "3b", 0, 0, 0.5], ["Co", "6c", 0, 0, 0.3355], ["Co", "18h", 0.1633, 0.8367, 0.2478]]}}, "notes_on_the_results": {"notes": ["Learned potentials relaxed some other structures of this formula and put them higher, and DFT didn't calculate them, so one may still be lower.", "The relaxed crystal is itself among the listed phases, one from Alexandria."]}, "run_times": {"relaxation_and_ground_state": ["The learned potential PET-OMat, first guess at the structure, which DFT may not use (12 atoms): 8 s on 4 vCPUs (AMD EPYC).", "r²SCAN single point, 2 runs (12 atoms, spin-polarised): 24 s (64 k-points) and 57 s (320 k-points, light settings) on 4 vCPUs (AMD EPYC).", "r²SCAN single point, 2 runs (12 atoms, 320 k-points, spin-polarised, light settings): 6.5 to 7.2 min each on 16 vCPUs (AMD EPYC).", "r²SCAN single point (12 atoms, 320 k-points, spin-polarised, light settings): 5.2 min on 32 vCPUs (AMD EPYC).", "r²SCAN relaxation, 3 runs (spin-polarised): from 17 s (12 atoms, 256 k-points, 6 steps) to 43 s (12 atoms, 256 k-points, 8 steps) on 16 vCPUs (AMD EPYC), summing to 98 s.", "r²SCAN single point, 21 runs (12 atoms, light settings): from 14 s (320 k-points) to 67 s (320 k-points, spin-polarised) on 4 vCPUs (AMD EPYC), summing to 13 min.", "r²SCAN single point, 60 runs (spin-polarised): from 16 s to 2.0 min (both of those: 12 atoms, 320 k-points, light settings) on 16 vCPUs (AMD EPYC), summing to 44 min.", "r²SCAN single point, with its SCF unconverged (12 atoms, 320 k-points, spin-polarised, light settings): 7.9 min on 16 vCPUs (AMD EPYC).", "r²SCAN single point with band energies (12 atoms, 784 k-points, bands at 154 k-points, spin-polarised): 32 s on 16 vCPUs (AMD EPYC).", "Together these used 22 vCPU-hours."]}}